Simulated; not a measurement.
{"formula": "SrZr4(AsO4)6", "space_group": "R-3", "property": "Raman spectrum", "method": {"name": "harmonic modes at Γ, from force constants, Born charges and Raman tensors by perturbation theory in r²SCAN, with Placzek's formula for a powder's areas at 532 nm and 300 K, off resonance", "program": "The DFT code, with our own scripts for the modes, their symmetries and their areas", "known_error": "In our tests on 40 insulators, half of 110 measured Raman lines were met within 1.4%, and nine in ten within 7%; the line of largest area was the one that is measured strongest in 8 of 10 crystals (whose spectra we took from memory), and no efficiency was set against a measured one."}, "notes": ["Strongest means of largest area. Widths aren't calculated, and a narrow line may stand taller.", "Only a few kinds of bond are examined in naming a mode's motion, so it may also stretch others.", "The remaining notes are on the crystal's structure and ground state.", "The gap in r²SCAN is typically 20 to 30% too narrow, by our tests."], "values": {"lines_allowed_by_symmetry": 34, "strongest_line_cm-1": 847, "strongest_line_percent_of_area": 18, "strongest_line_efficiency_1e-9_per_cm_per_sr": 100, "total_efficiency_1e-9_per_cm_per_sr": 580, "lines": [{"frequency_cm-1": 58, "symmetry": "Eg", "area_percent_of_strongest": 18, "kinetic_energy_and_motion": "O 75%, As 24%"}, {"frequency_cm-1": 97, "symmetry": "Ag", "area_percent_of_strongest": 2, "kinetic_energy_and_motion": "Zr 43%, O 35%, As 22%"}, {"frequency_cm-1": 100, "symmetry": "Eg", "area_percent_of_strongest": 4, "kinetic_energy_and_motion": "Zr 53%, As 27%, O 20%"}, {"frequency_cm-1": 110, "symmetry": "Eg", "area_percent_of_strongest": 4, "kinetic_energy_and_motion": "O 68%, As 26%"}, {"frequency_cm-1": 112, "symmetry": "Ag", "area_percent_of_strongest": 3, "kinetic_energy_and_motion": "O 65%, As 30%"}, {"frequency_cm-1": 128, "symmetry": "Ag", "area_percent_of_strongest": 8, "kinetic_energy_and_motion": "As 43%, O 35%, Zr 22%; shifts AsO₄ groups"}, {"frequency_cm-1": 144, "symmetry": "Eg", "area_percent_of_strongest": 7, "kinetic_energy_and_motion": "O 49%, Zr 27%, As 23%"}, {"frequency_cm-1": 166, "symmetry": "Ag", "area_percent_of_strongest": 35, "kinetic_energy_and_motion": "O 83%; turns AsO₄ groups"}, {"frequency_cm-1": 175, "symmetry": "Eg", "area_percent_of_strongest": 3, "kinetic_energy_and_motion": "O 66%, As 27%"}, {"frequency_cm-1": 183, "symmetry": "Ag", "area_percent_of_strongest": 16, "kinetic_energy_and_motion": "O 64%, As 27%"}, {"frequency_cm-1": 218, "symmetry": "Ag", "area_percent_of_strongest": 7, "kinetic_energy_and_motion": "Zr 51%, O 44%"}, {"frequency_cm-1": 246, "symmetry": "Eg", "area_percent_of_strongest": 5, "kinetic_energy_and_motion": "O 76%, As 16%"}, {"frequency_cm-1": 254, "symmetry": "Eg", "area_percent_of_strongest": 26, "kinetic_energy_and_motion": "O 62%, Zr 29%"}, {"frequency_cm-1": 254, "symmetry": "Ag", "area_percent_of_strongest": 12, "kinetic_energy_and_motion": "O 66%, Zr 30%"}, {"frequency_cm-1": 293, "symmetry": "Eg", "area_percent_of_strongest": 4, "kinetic_energy_and_motion": "O 63%, Zr 23%"}, {"frequency_cm-1": 320, "symmetry": "Ag", "area_percent_of_strongest": 2, "kinetic_energy_and_motion": "O 69%, As 27%"}, {"frequency_cm-1": 322, "symmetry": "Eg", "area_percent_of_strongest": 2, "kinetic_energy_and_motion": "O 86%; bends AsO₄ groups"}, {"frequency_cm-1": 332, "symmetry": "Ag", "area_percent_of_strongest": 3, "kinetic_energy_and_motion": "O 90%; bends AsO₄ groups"}, {"frequency_cm-1": 366, "symmetry": "Eg", "area_percent_of_strongest": 14, "kinetic_energy_and_motion": "O 82%; bends AsO₄ groups"}, {"frequency_cm-1": 374, "symmetry": "Ag", "area_percent_of_strongest": 42, "kinetic_energy_and_motion": "O 89%; bends AsO₄ groups"}, {"frequency_cm-1": 374, "symmetry": "Eg", "area_percent_of_strongest": 12, "kinetic_energy_and_motion": "O 78%, As 19%; bends AsO₄ groups"}, {"frequency_cm-1": 403, "symmetry": "Ag", "area_percent_of_strongest": 21, "kinetic_energy_and_motion": "O 79%, As 21%; bends AsO₄ groups"}, {"frequency_cm-1": 429, "symmetry": "Ag", "area_percent_of_strongest": 6, "kinetic_energy_and_motion": "O 57%, As 26%, Zr 17%; bends AsO₄ groups"}, {"frequency_cm-1": 447, "symmetry": "Eg", "area_percent_of_strongest": 2, "kinetic_energy_and_motion": "O 60%, As 25%; bends AsO₄ groups"}, {"frequency_cm-1": 467, "symmetry": "Eg", "area_percent_of_strongest": 11, "kinetic_energy_and_motion": "O 65%, As 29%; bends AsO₄ groups"}, {"frequency_cm-1": 515, "symmetry": "Ag", "area_percent_of_strongest": "<1", "kinetic_energy_and_motion": "O 71%, As 19%; bends AsO₄ groups"}, {"frequency_cm-1": 805, "symmetry": "Eg", "area_percent_of_strongest": 35, "kinetic_energy_and_motion": "O 83%, As 17%; stretches As–O antisymmetrically"}, {"frequency_cm-1": 828, "symmetry": "Ag", "area_percent_of_strongest": 9, "kinetic_energy_and_motion": "O 83%, As 17%; stretches As–O antisymmetrically"}, {"frequency_cm-1": 837, "symmetry": "Eg", "area_percent_of_strongest": 57, "kinetic_energy_and_motion": "O 85%; stretches As–O antisymmetrically"}, {"frequency_cm-1": 840, "symmetry": "Ag", "area_percent_of_strongest": 16, "kinetic_energy_and_motion": "O 84%, As 16%; stretches As–O antisymmetrically"}, {"frequency_cm-1": 847, "symmetry": "Eg", "area_percent_of_strongest": 100, "kinetic_energy_and_motion": "O 85%, As 15%; stretches As–O antisymmetrically"}, {"frequency_cm-1": 931, "symmetry": "Eg", "area_percent_of_strongest": 15, "kinetic_energy_and_motion": "O 98%; stretches As–O symmetrically"}, {"frequency_cm-1": 960, "symmetry": "Ag", "area_percent_of_strongest": 64, "kinetic_energy_and_motion": "O 100%; stretches As–O symmetrically"}, {"frequency_cm-1": 995, "symmetry": "Ag", "area_percent_of_strongest": 2, "kinetic_energy_and_motion": "O 86%; stretches As–O antisymmetrically"}], "optical_modes_by_where_symmetry_allows_them": {"Raman": "17Ag + 17Eg", "infrared": "17Au + 17Eu"}, "mean_electronic_permittivity": 3.05}, "structure": {"cell": {"a": 8.992, "c": 24.056}, "sites": [["Sr", "3a", 0, 0, 0], ["Zr", "6c", 0, 0, 0.1469], ["Zr", "6c", 0, 0, 0.3561], ["As", "18f", 0.0073, 0.287, 0.7477], ["O", "18f", 0.0131, 0.1811, 0.0862], ["O", "18f", 0.0019, 0.8111, 0.192], ["O", "18f", 0.0727, 0.2191, 0.4016], ["O", "18f", 0.0805, 0.216, 0.696]], "relaxed_in": "r²SCAN", "starting_structure": "a calculated one from the Materials Project"}, "ground_state": {"method": "r²SCAN", "program": "dft", "energy_above_hull_meV_per_atom": 0, "magnetic_order": "none"}, "notes_on_the_results": {"notes": ["For the three strongest lines, the sites with at least 15% of the kinetic energy are: O4 (45%), O3 (29%) and As (15%) in the Eg line at 847 cm⁻¹; O2 (37%), O3 (29%) and O1 (19%) in the Ag line at 960 cm⁻¹; O2 (48%) and O3 (18%) in the Eg line at 837 cm⁻¹. An element's sites are numbered in the structure's order.", "A separate calculation of its harmonic spectrum, by frozen waves, found no imaginary mode at its own wavevectors."]}, "run_times": {"this_property": ["r²SCAN DFPT Γ-point phonons, permittivity and Born charges with their ground state (35 atoms, 16 k-points, further k-points of its own for the field's response): 83 s on 16 vCPUs (AMD EPYC).", "r²SCAN DFPT Raman tensors and χ⁽²⁾ with their ground state (35 atoms, 2×2×2 k-mesh, further k-points of its own for the field's response): 2.4 min on 16 vCPUs (AMD EPYC).", "Together these used 60 vCPU-minutes."]}}